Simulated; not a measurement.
{"formula": "Cu2P2O7", "space_group": "C2/c", "property": "electric field gradients and quadrupole couplings", "method": {"name": "r²SCAN", "program": "dft", "known_error": "In our tests on 74 crystals, none a known magnet or with a U, 83 quadrupole couplings lay typically 10% from the measured ones, but small ones can be far off, and in four salts with nearly degenerate d orbitals Fe's Mössbauer splittings were mostly 1.6 to 3 times too large."}, "notes": ["The gradients are for atoms at rest. Vzz is the tensor's principal value of largest size. A coupling is the size of eQVzz/h, for the isotope's tabulated quadrupole moment Q (Stone, IAEA, INDC(NDS)-0833, 2021). A site's number counts its element's sites in the structure's order.", "The gradients are those of the magnetic state, whose order, uneven filling of the orbitals or slight distortion can give a site a gradient or an asymmetry that the structure's symmetry forbids. Where it makes a site's atoms differ, the largest is given. An NQR line leaves out the hyperfine field of that order, which would split it.", "The remaining notes are on the crystal's structure and ground state.", "r²SCAN can choose the wrong magnetic order, or give one to a crystal that really has none."], "caution": "Some of these results are doubtful; see the notes after them.", "values": {"sites": {"Cu": {"Vzz_1e21_V_per_m2": -16.7, "asymmetry": 0.34, "Vzz_axis": "at 78° to its shortest bond (to O)", "isotope": "63Cu", "quadrupole_coupling_size_MHz": 89.0, "highest_NQR_line_MHz": 45.3}, "P": {"Vzz_1e21_V_per_m2": 5.73, "asymmetry": 0.36}, "O1": {"Vzz_1e21_V_per_m2": 14.8, "asymmetry": 0.19, "isotope": "17O", "quadrupole_coupling_size_MHz": 9.18, "highest_NQR_line_MHz": 2.73}, "O2": {"Vzz_1e21_V_per_m2": 9.15, "asymmetry": 0.95, "isotope": "17O", "quadrupole_coupling_size_MHz": 5.66, "highest_NQR_line_MHz": 1.51}, "O3": {"Vzz_1e21_V_per_m2": 10.7, "asymmetry": 0.43, "isotope": "17O", "quadrupole_coupling_size_MHz": 6.6, "highest_NQR_line_MHz": 1.91}, "O4": {"Vzz_1e21_V_per_m2": 9.76, "asymmetry": 0.81, "isotope": "17O", "quadrupole_coupling_size_MHz": 6.04, "highest_NQR_line_MHz": 1.65}}}, "structure": {"cell": {"a": 7.037, "b": 8.11, "c": 9.226, "beta": 110.74}, "sites": [["Cu", "8f", 0.0247, 0.1867, 0.4913], ["P", "8f", 0.1924, 0.4883, 0.7068], ["O", "4e", 0, 0.5606, 0.25], ["O", "8f", 0.1279, 0.0009, 0.1369], ["O", "8f", 0.1633, 0.3515, 0.1206], ["O", "8f", 0.2233, 0.3427, 0.6138]], "relaxed_in": "r²SCAN", "starting_structure": "a measured one from the Crystallography Open Database"}, "ground_state": {"method": "r²SCAN", "program": "dft", "energy_above_hull_meV_per_atom": 0, "magnetic_order": "antiferromagnetic"}, "notes_on_the_results": {"notes": ["By Löwdin's projections, Cu's d orbitals hold 9.24 electrons, and dxy + dx²−y² − (dxz + dyz)/2 − dz² is −0.67, with z along the axis of Vzz. These counts move charge from anions to cations, so they compare only between sites with like neighbours, and to about 0.03 electron. A positive imbalance makes Vzz more positive, but uneven p orbitals, which aren't counted, often outweigh it.", "Where the asymmetry is near 1, Vzz's sign and axis say little.", "The remaining notes are on the crystal's structure and ground state.", "Without a U, the gap in r²SCAN of a compound with moments on an open d shell can be several times too narrow."]}, "run_times": {"this_property": ["r²SCAN single point with electric field gradients (44 atoms, 90 k-points, spin-polarised): 35 s on 16 vCPUs (AMD EPYC).", "r²SCAN single point (44 atoms, 90 k-points, spin-polarised): 62 s on 16 vCPUs (AMD EPYC).", "Together these used 26 vCPU-minutes."]}}